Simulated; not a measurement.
{"formula": "Ba2Cu2AsP", "space_group": "P-6m2", "property": "relaxed structure and formation energy", "method": {"name": "r²SCAN", "program": "dft", "known_error": "On compounds other than oxides and halides in our tests, it missed measured formation enthalpies by 0.06 eV per atom and volumes by 1.6% on average. Its competing phases and elements may have used one too. Put on one zero, their energies agreed within 0.13 meV per atom in nine of ten, but about one magnetic run in fifty ended in another state."}, "notes": ["A learned potential took the relaxation's first steps, and DFT finished it. No distortion of lower symmetry was looked for, except any that an order of spins or orbitals brings, so the crystal may be unstable against one.", "The hull is built from a list of measured and predicted phases of these elements, in the same method. Most of those were relaxed by a learned potential and then loosely by DFT, which in a few left the potential's cell as it was.", "In our tests the cohesive energies of 22 transition metals missed by 0.4 eV per atom on average, and a compound carries its elements' errors in proportion.", "The states at the Fermi level are averaged over about 0.1 eV.", "A label such as Cu1 counts that element's sites, in the structure's order.", "Our list of phases has no other structure of this formula, so none was compared."], "values": {"formation_energy_eV_per_atom": -0.89, "energy_above_hull_meV_per_atom": 6, "cohesive_energy_eV_per_atom": 3.91, "band_gap_eV": 0.0, "states_at_fermi_level_per_eV_per_atom": 0.1, "unenhanced_sommerfeld_coefficient_mJ_per_K2_per_mol_of_atoms": 0.24, "density_g_per_cm3": 5.8, "volume_Å3_per_atom": 24.23, "magnetic_order": "none", "dimensions_of_bonding": 3, "is_polar": false, "nearest_neighbours_Å": {"Cu–As": 2.46, "Cu–P": 2.46, "Ba–Cu": 3.35}, "neighbours": {"Ba": "6 Cu (3 at 3.35 and 3 at 3.40 Å), 3 P at 3.35 Å and 3 As at 3.40 Å [BaP₃As₃ octahedron, angles 78 to 102°]", "Cu1": "3 P at 2.46 Å and 6 Ba at 3.35 Å [CuP₃ trigonal plane]", "Cu2": "3 As at 2.46 Å and 6 Ba at 3.40 Å [CuAs₃ trigonal plane]", "As": "3 Cu at 2.46 Å and 6 Ba at 3.40 Å [AsCu₃Ba₆ tricapped trigonal prism]", "P": "3 Cu at 2.46 Å and 6 Ba at 3.35 Å [PCu₃Ba₆ tricapped trigonal prism]"}, "lowest_mixture_of_other_formulas": [{"formula": "BaCuAs", "space_group": "P6_3/mmc", "share_of_atoms": 0.5, "formation_energy_eV_per_atom": -0.905, "structure_is_from": "the Materials Project"}, {"formula": "BaCuP", "space_group": "P6_3/mmc", "share_of_atoms": 0.5, "formation_energy_eV_per_atom": -0.886, "structure_is_from": "the Materials Project"}], "energy_above_that_mixture_meV_per_atom": 6}, "structure": {"cell": {"a": 4.264, "c": 9.234}, "sites": [["Ba", "2g", 0, 0, 0.246], ["Cu", "1c", "1/3", "2/3", 0], ["Cu", "1f", "2/3", "1/3", 0.5], ["As", "1d", "1/3", "2/3", 0.5], ["P", "1e", "2/3", "1/3", 0]], "relaxed_in": "r²SCAN", "before_relaxation": {"source": "a calculated one from the Open Quantum Materials Database", "space_group": "P-6m2", "cell": {"a": 4.3, "c": 9.254}, "sites": [["Ba", "2g", 0, 0, 0.2454], ["Cu", "1c", "1/3", "2/3", 0], ["Cu", "1f", "2/3", "1/3", 0.5], ["As", "1d", "1/3", "2/3", 0.5], ["P", "1e", "2/3", "1/3", 0]]}}, "notes_on_the_results": {"notes": ["Through its 3 As and 3 P, Ba shares faces with 2 Ba, edges with 6 Ba and 6 Cu, and corners with 12 Ba (Ba–P/As–Ba 137 to 138°) and 6 Cu. Through its 3 P, Cu1 shares edges with 6 Ba, and corners with 6 Ba and 6 Cu (Cu–P–Cu 120°). Through its 3 As, Cu2 shares edges with 6 Ba, and corners with 6 Ba and 6 Cu (Cu–As–Cu 120°).", "The formation energy is relative to bcc Ba, fcc Cu, black As (not its usual form) and black P (measured enthalpies usually start from red P or else from white P, which lies higher).", "No lower state came from starting with parallel spins.", "It has no gap, as the valence and conduction bands overlap, by at least 0.34 eV."]}, "run_times": {"relaxation_and_ground_state": ["The learned potential PET-MAD, first guess at the structure, which DFT may not use (6 atoms): 15 s on 4 vCPUs (AMD EPYC).", "r²SCAN single point, 5 runs (6 atoms): from 6 s (256 k-points, light settings) to 11 s (864 k-points) on 4 vCPUs (AMD EPYC), summing to 45 s.", "r²SCAN relaxation (6 atoms, 324 k-points, 4 steps): 10 s on 4 vCPUs (AMD EPYC).", "r²SCAN single point with band energies, 2 runs (6 atoms, 405 k-points): 11 s (bands at 8 k-points) and 19 s (bands at 138 k-points) on 4 vCPUs (AMD EPYC).", "r²SCAN single point with band energies (6 atoms, 405 k-points, bands at 380 k-points): 16 s on 16 vCPUs (AMD EPYC).", "Together these used 11 vCPU-minutes."]}}